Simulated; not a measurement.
{"formula": "CrRh5Zn4", "space_group": "P4/mmm", "property": "magnetocrystalline anisotropy and orbital moments", "method": {"name": "r²SCAN with spin–orbit coupling, in the projected form, by second variation, summed by tetrahedra", "program": "dft", "known_error": "On 20 ferromagnetic metals in our tests, given their measured structures and orders, it had the measured easy direction for 16 and the anisotropy constant within a factor of two for 10, but another order can reverse its sign. r²SCAN has no unique form for spins that can tilt. On 60 random magnets with small cells, in the DFT code but with smearing, older PAW data and coarser k-meshes, the spin–orbit part in its multicollinear form, which we trust less, differed from the projected form's by a median of 21%, and had the other sign for 6. In the projected form, second variation came within 10% of self-consistent runs for 56 of the 58 of those that had both."}, "notes": ["In the calculated order, spins are opposed in all of the Cr–Cr pairs at 2.98 Å and in none at 4.22 Å. The real crystal's pattern can be another.", "The anisotropy is for 0 K, and includes the dipolar energy. We haven't tested the orbital moments against measurements.", "The remaining notes are on the crystal's structure and ground state.", "r²SCAN puts the magnetic metals Cr, Fe and Co too low in energy beside many of their compounds, so one that has been made can seem unstable, most of all where that element is among its competing phases.", "r²SCAN can give a metal moments that are too large, or that the real one lacks, and can choose the wrong order."], "values": {"anisotropy_constant_MJ_per_m3": 0.32, "anisotropy_energy_meV_per_magnetic_atom": 0.27, "easy_axis": "c", "direction_is_clear_of_the_k_point_error": true, "orbital_moments_μB": {"spins along c": {"Cr": 0.009}, "spins along a": {"Cr": 0.004}}}, "structure": {"cell": {"a": 2.984, "c": 14.993}, "sites": [["Cr", "1a", 0, 0, 0], ["Rh", "1d", 0.5, 0.5, 0.5], ["Rh", "2h", 0.5, 0.5, 0.0998], ["Rh", "2h", 0.5, 0.5, 0.3004], ["Zn", "2g", 0, 0, 0.2031], ["Zn", "2g", 0, 0, 0.4006]], "relaxed_in": "r²SCAN", "starting_structure": "a calculated one from the Alexandria database"}, "ground_state": {"method": "r²SCAN", "program": "dft", "energy_above_hull_meV_per_atom": 17, "magnetic_order": "antiferromagnetic"}, "notes_on_the_results": {"notes": ["Spin–orbit coupling is added to the collinear state by second variation. In r²SCAN the spin moments within atomic spheres are Cr ±2.61 μB.", "The easy axis is c. Spins at right angles to it, along a, cost 0.271 meV per magnetic atom more, so K = 0.325 MJ/m³, to within about 0.013 from the k-points and how they are summed.", "In meV per magnetic atom, the energy along a less that along c is made of +0.249 from spin–orbit coupling in second variation with smearing, −0.010 from removing the smearing and +0.031 from the dipolar fields between the atoms (without a sample's shape). Half the change in each element's spin–orbit energy is Cr +0.027, Rh +0.237, Zn −0.010. That splits what two elements cause together equally between them, and would add up to the first part if second order were exact.", "Orbital moments are means over a site's atoms, projected on orthogonalised (Löwdin) atomic orbitals, in second variation, and positive where parallel to the atom's spin.", "The dipolar part is summed over the spin density of the run without spin–orbit coupling. It leaves out each atom's field on itself, taking an atom to be all the points that lie nearest to it. With touching spheres as the atoms, it would be +0.032 meV per magnetic atom, in place of +0.031.", "In its projected form, r²SCAN sees the spin density only along the direction that is being tested, so a tilt of the spins away from that direction has no exchange field.", "The finest k-mesh has 1,944 points. The directions' energies are summed on it by tetrahedra, which have no smearing but converge more slowly with the k-mesh. The density, the spin and orbital moments and the elements' shares have a Gaussian smearing of 0.1 eV. The PAW data and the cutoff, of 528 eV, are the defaults of the DFT code."]}, "run_times": {"this_property": ["r²SCAN single point (20 atoms, 243 k-points, spin-polarised): 63 s on 8 vCPUs (Intel Xeon).", "NumPy and SciPy, dipolar sum over the spin density: 18 s on 8 vCPUs (Intel Xeon).", "r²SCAN single point with force-theorem magnetic anisotropy, continued from the converged state (20 atoms, 243 k-points, 1,944-point k-mesh for the non-self-consistent bands, spin-polarised): 13 min on 8 vCPUs (Intel Xeon).", "Together these used 1.9 vCPU-hours."]}}